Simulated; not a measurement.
{"formula": "InGa3Bi", "space_group": "C2/m", "property": "plasma frequency and Fermi velocity", "method": {"name": "r²SCAN", "program": "The DFT code and BoltzTraP2 26.3.1", "known_error": "In our tests on 28 metals, its plasma frequencies missed the measured ones by 13% in the median and were mostly too high, most of all in the magnets Fe and FeSn, at 1.7 and 2.6 times the measured."}, "notes": ["BoltzTraP2 interpolated the bands from 5441 irreducible k-points. The sums over the Fermi surface are at 300 K, without spin–orbit coupling. The plasma frequency is Drude's, unscreened. All electrons are taken to have one mean free path λ, which isn't calculated. Correlations that make electrons heavier are left out."], "caution": "The crystal's structure or ground state is in some doubt; see the notes after the results.", "structure": {"cell": {"a": 16.373, "b": 4.609, "c": 6.666, "beta": 109.05}, "sites": [["In", "4i", 0.0766, 0, 0.3818], ["Ga", "4i", 0.1713, 0, 0.0528], ["Ga", "4i", 0.2467, 0, 0.7696], ["Ga", "4i", 0.3052, 0, 0.4427], ["Bi", "4i", 0.4402, 0, 0.1372]], "relaxed_in": "r²SCAN", "starting_structure": "a calculated one from the Alexandria database"}, "values": {"plasma_frequency_eV": 5.51, "rms_fermi_velocity_1e5_m_per_s": 8.79, "resistivity_times_mean_free_path_1e-16_ohm_m2": 15.3, "lowest_plasma_frequency_eV": 4.31, "highest_plasma_frequency_eV": 6.56, "resistivity_times_mean_free_path_along_best_axis_1e-16_ohm_m2": 11.3, "resistivity_times_mean_free_path_along_worst_axis_1e-16_ohm_m2": 21.5}, "ground_state": {"method": "r²SCAN", "program": "dft", "energy_above_hull_meV_per_atom": 136, "magnetic_order": "none"}, "notes_on_the_results": {"notes": ["The plasma frequency is 6.56 eV along b, 5.43 at 31° from [101] and 4.31 at 16° from [10−1], with a root mean square of 5.51. On their own k-mesh, these sums have 0.36 states per eV and atom at the Fermi level.", "The resistivity times λ is 11.3 × 10⁻¹⁶ Ω m² along b, 16.4 at 28° from [101] and 21.5 at 19° from [10−1], with a harmonic mean of 15.3.", "The remaining notes are on the crystal's structure and ground state.", "The crystal's relaxation moved far from the starting structure."]}, "run_times": {"this_property": ["r²SCAN single point with band energies, 11 runs (10 atoms, 200 k-points): from 10 s (bands at 94 k-points) to 56 s (bands at 1,813 k-points) on 16 vCPUs, summing to 5.5 min.", "BoltzTraP2, band interpolation and Boltzmann transport, 4 runs (10 atoms, 6 bands): from 7 s (94 irreducible k-points) to 33 s (2,093 irreducible k-points) on 4 vCPUs (AMD EPYC), summing to 61 s.", "BoltzTraP2, band interpolation and Boltzmann transport (10 atoms, 6 bands, 5,441 irreducible k-points): 64 s on 32 vCPUs (AMD EPYC).", "Together these used 2.1 vCPU-hours."]}}